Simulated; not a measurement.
{"formula": "SrP6N12H4", "space_group": "Fmm2", "property": "Bader charges", "method": {"name": "r²SCAN, with Bader's analysis of the density", "program": "our DFT code", "known_error": "In our tests on over 100 crystals, our DFT code's and VASP's mean charges of an element differed by 0.01 e in the median, and by about 0.3 e at most, in perchlorates, where our DFT code's match a calculation with all the electrons."}, "notes": ["Sites are numbered by element in the order of the structure's list, and are given only where an element's atoms differ by 0.05 e or more.", "A Bader charge is not an oxidation state: in a salt it's usually smaller, and in an alloy it also counts how the atoms share the space.", "Our own script averages the atoms' charges, and gives any maximum of the density on a bond between two like atoms of a non-metal or metalloid to those atoms.", "The remaining notes are on the crystal's structure and ground state.", "The gap in r²SCAN is typically 20 to 30% too narrow, by our tests."], "values": {"mean_charges_e": {"Sr": 1.66, "P": 3.67, "N": -2.12, "H": 0.45}, "charges_of_unlike_sites_e": {"N1": -2.22, "N2": -2.19, "N3": -1.94, "N4": -2.22}, "mean_basin_volumes_Å3": {"Sr": 17.7, "P": 3.4, "N": 16.4, "H": 3.1}}, "structure": {"cell": {"a": 8.703, "b": 22.943, "c": 4.944}, "sites": [["Sr", "4a", 0, 0, 0.0012], ["P", "8c", 0, 0.2144, 0.4414], ["P", "16e", 0.1633, 0.0978, 0.4899], ["N", "8c", 0, 0.0721, 0.5793], ["N", "8c", 0, 0.2284, 0.1224], ["N", "16e", 0.1481, 0.1714, 0.5166], ["N", "16e", 0.1993, 0.078, 0.1839], ["H", "16e", 0.2474, 0.1914, 0.0045]], "relaxed_in": "r²SCAN", "starting_structure": "a calculated one from the Open Quantum Materials Database"}, "ground_state": {"method": "r²SCAN", "program": "our DFT code", "energy_above_hull_meV_per_atom": 0, "magnetic_order": "none"}, "run_times": {"this_property": ["Our DFT code, r²SCAN single point with Bader charges (23 atoms, 243 k-points): 15 s on 16 vCPUs (AMD EPYC)."]}}